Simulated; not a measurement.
{"formula": "Cr3Ir", "space_group": "Pm-3n", "property": "the elastic constants, and the bulk, shear and Young's moduli, in a hybrid", "method": {"name": "small strains in a hybrid, starting from the crystal as relaxed in PBE0", "program": "dft", "run_in": "PBE0", "in_general": "The crystal is strained slightly along each independent direction, in the hybrid that relaxed it and its own magnetic order. Each cell's atoms are relaxed on a coarse k-mesh, and r²SCAN's change of stress on a fine one corrects for that, except in a magnetic or correlated insulator, or where a strain nearly closes r²SCAN's gap. The moduli are Hill's means at 0 K. The DFT code relaxes the crystal and each strained cell's atoms, and gives the stresses. Our own scripts combine them and fit the constants.", "caveats": ["Those differ slightly, which adds to the error of any difference between the runs, and can by itself fail a check."]}, "caution": "Some of these results are doubtful; see the notes after them.", "values": {"bulk_modulus_in_GPa": null, "shear_modulus_in_GPa": null, "Young's_modulus_in_GPa": null}, "structure": {"cell": {"a": 4.86}, "sites": [["Cr", "6c", 0.25, 0, 0.5], ["Ir", "2a", 0, 0, 0]], "relaxed_in": "PBE0", "starting_structure": "a measured one from the Crystallography Open Database"}, "notes_on_the_results": {"notes": ["There are no reliable elastic constants in PBE0. A strained cell lies 3.7 meV per atom lower than it would if its stress were linear in the strain, so the stresses give no reliable elastic constants. That can happen where a strain lets an open shell's orbitals or spins settle into another state, or where the crystal is near an instability.", "A linear fit to the stresses all the same gives, in GPa, C₁₁ = 206, C₁₂ = 64.3, C₄₄ = 55.3 (atoms relaxed under strains of about 2%, averaged over magnetic domains). Hill's mean of those gives a bulk modulus of 111 GPa and a shear modulus of 61.0 GPa. These numbers may be far off, and don't count as results."]}, "run_times": {"this_calculation": ["r²SCAN relaxation in a fixed cell for the elastic constants, 5 runs (8 atoms, 14×14×14 k-mesh, spin-polarised): from 3.0 min (3 steps) to 19 min (6 steps) on 16 vCPUs, summing to 61 min.", "PBE0 relaxation in a fixed cell for the elastic constants, 5 runs (8 atoms, 54 k-points, spin-polarised): from 3.1 min (5 steps) to 9.0 min (7 steps) on 16 vCPUs (AMD EPYC), summing to 34 min.", "r²SCAN single point for the elastic constants, 9 runs (8 atoms, spin-polarised): from 6 s (54 k-points) to 24 s (108 k-points) on 4 vCPUs, summing to 1.9 min.", "r²SCAN single point for the elastic constants, 5 runs (8 atoms, 14×14×14 k-mesh, spin-polarised): 53 s to 4.5 min each on 16 vCPUs, summing to 15 min.", "PBE0 single point for the elastic constants, 4 runs (8 atoms, 108 k-points, spin-polarised): 2.4 to 6.9 min each on 16 vCPUs, summing to 14 min.", "Together these used 33 vCPU-hours."]}}